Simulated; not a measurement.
{"formula": "La5Nb2O12", "space_group": "C2/m", "property": "refractive index and optical absorption", "method": {"name": "r²SCAN by independent particles, moved to HSE06's gap, without excitons, local fields, phonons or spin–orbit coupling", "program": "dft", "known_error": "We have no test on magnets, and in our tests on 54 other crystals with direct gaps over 1.2 eV, it missed the refractive index measured below the gap by 3% on average."}, "notes": ["In a magnet one shift for all transitions is crude, and those within an ion's own shell, which colour many such crystals, are missing. r²SCAN misplaces the f levels of La, so the transitions from or to them are unreliable.", "The onsets share the error of HSE06's gap. We have no test on such magnets, and in our tests on 44 magnetic insulators of 3d metals HSE06 missed the measured gap by 0.7 eV on average.", "The remaining notes are on the crystal's structure and ground state.", "r²SCAN can choose the wrong magnetic order, or give one to a crystal that really has none."], "caution": "The crystal's structure or ground state is in some doubt; see the notes after the results.", "structure": {"cell": {"a": 12.963, "b": 6.119, "c": 7.856, "beta": 107.49}, "sites": [["La", "2a", 0, 0, 0], ["La", "4i", 0.3078, 0, 0.1408], ["La", "4i", 0.3084, 0, 0.6691], ["Nb", "4h", 0, 0.2334, 0.5], ["O", "4i", 0.0016, 0, 0.6853], ["O", "4i", 0.4989, 0, 0.6722], ["O", "8j", 0.1561, 0.2495, 0.0789], ["O", "8j", 0.1577, 0.261, 0.5776]], "relaxed_in": "r²SCAN", "starting_structure": "a calculated one from the Alexandria database"}, "values": {"refractive_index_at_long_wavelengths": 2.14, "electronic_permittivity": 4.58, "refractive_index_at_589_nm": 2.05, "refractive_index_at_589_nm_by_polarisation": {"along c": 1.9, "along b": 2.07, "perpendicular to the bc plane": 2.17}, "birefringence_at_long_wavelengths": 0.224, "birefringence_at_589_nm": 0.27, "abbe_number": null, "onset_of_direct_absorption_at_1_per_μm_eV": 1.87, "onset_above_band_gap_eV": 0.02, "onset_of_direct_absorption_at_10_per_μm_eV": 1.87, "direct_absorption_at_589_nm_per_μm": 0, "efficiency_of_an_ideal_solar_cell_0.5_μm_thick_by_direct_absorption_percent": 8.9}, "ground_state": {"method": "r²SCAN", "program": "dft", "energy_above_hull_meV_per_atom": 12, "magnetic_order": "antiferromagnetic"}, "notes_on_the_results": {"notes": ["Every transition is moved up by 0.85 eV, which makes the least direct gap 1.87 eV, as in HSE06. The band gap in HSE06 is 1.85 eV, and without phonons nothing is absorbed between the two.", "The transition across r²SCAN's least direct gap is weak: its Kane energy 2|p|²/m is 0.14 eV, as a mean over polarisations. No transition at that point up to 3.0 eV higher has a mean Kane energy of 1 eV. But absorption is strong just above that gap, so the transition across the least direct gap doesn't describe the edge.", "Some polarisation reaches 1 per μm at 1.87 eV, and each has done so by 2.68 eV. But they don't all reach it at once until 4.61 eV.", "Up to 9 eV, the mean ε₂, smoothed, has peaks of 4.1 at 3.0 eV and 5.0 at 7.4 eV.", "The mean index doesn't rise from 656 nm to 486, where it is 2.61 and 2.28, so it has no Abbe number.", "Sunlight (AM1.5G) offers 18.3 mA/cm² above the band gap of 1.85 eV, of which a film 500 nm thick on a mirror, with no reflection at its front, absorbs 6.3. With only the radiative loss of a perfect absorber with that gap, a film's efficiency would be 8.9%.", "The remaining notes are on the crystal's structure and ground state.", "Where a spin is spread over several atoms, as here, the gap in r²SCAN was typically about half of HSE06's in our tests."]}, "run_times": {"this_property": ["HSE06 single point with band energies (38 atoms, 18 k-points, bands at 5 k-points, spin-polarised): 14 min on 32 vCPUs (AMD EPYC).", "r²SCAN single point with independent-particle optics, 2 runs (38 atoms, 108 k-points, spin-polarised): 6.6 min (1 k-point for the optics, 190 empty bands) and 3.4 h (262 empty bands) on 16 vCPUs.", "Together these used 63 vCPU-hours."]}}